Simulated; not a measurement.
{"film": "amorphous In–Zn oxide (In:Zn = 1:1)", "defect": "one added H", "method": "Plane-wave PAW DFT in VASP 6.6.1, with the potentials In_d, Ga_d_GW, Zn, O and H, at 450 eV, in a periodic amorphous cell of about 72 metal atoms, made self-consistent at the one k-point (¼, ¼, ¼). Each run begins with a rough one in PBEsol, which in a charged cell gives a BRMIX warning, as it starts from neutral atoms. Every run is a single point at a structure that r²SCAN relaxed in our DFT code, in a cell that a learned potential had quenched. A defect's structure is a minimum from a search about one site. It needn't be the lowest there, nor its charge the stable one. The cell has one defect for about 100 O, and a uniform background cancels any charge. Its O are matched to the perfect film's by the least movement, which also names any vacant site, and a distance from the defect is from the nearest of that site and its H. r²SCAN and LAK are meta-GGAs, and HSE06 is a screened hybrid. A shift is a core electron's binding energy, as XPS sees it, less its element's mean in the perfect cell. An initial-state shift has no hole, and is that of the depth of r²SCAN's 1s level, for the metals too. A shift with the hole comes from the cost in total energy of taking an electron from one atom's O 1s, In 3d, Ga 2p or Zn 2p shell and out of the cell, while the valence electrons relax, without spin, and the atoms and the other core electrons are held. That cost less the 1s level's depth is set against its mean over eight O, or two atoms of that metal, drawn at random from the perfect cell, and the difference is added to the initial-state shift. A defect's cell is aligned with the perfect one on the levels of the half of the atoms that lie furthest from the defect. The atoms described are any hydroxyl's O, the nearest metal to any H on metal and, where electrons are trapped, the nearby metal or pair of metals whose spheres gain most s electrons in r²SCAN. Beside an H, those must also match the metals that hold the electrons in our DFT code. If that leaves no O or no metal, the most changed one is added, which is that within 4 Å whose 1s level the defect moves most, up or down. In, Ga and Zn count as bonded to O within 2.65, 2.35 and 2.5 Å, and to H within 2.45, 2.2 and 2.25, and H to O within 1.3.", "film's_making": "The film is modelled by 7 cubic, periodic and stoichiometric cells of 162 atoms, with no surface and no hydrogen of their own. A learned potential cooled each from a melt, at 10 K/ps from 1,900 to 700 K, at no pressure. 5 more of this film's cells were dropped for beginning to crystallise. r²SCAN relaxed the cells to zero pressure, though a cube keeps a shear stress of about 1 GPa, and aged them: it put a vacancy (neutral, and +2) or a proton at each O, or a hydride beside each metal atom, relaxed, undid that and relaxed again, and kept any form that was over 0.04 eV lower with no O–O or metal–metal bond. A wider search can still find lower ones. A sputtered or ALD film isn't made so, and its structure may differ.", "known_errors": "An initial-state shift can have the wrong sign beside a defect: in our first 450 or so defects, r²SCAN's hole added 0.4 to 1.0 eV at a hydroxyl, and took 0.3 to 1.0 eV from a metal with trapped electrons, 0.2 ± 0.1 from a hydride's metal and 0.1 ± 0.2 from an O beside a vacancy. Beside a charged defect that was alone, with no free carriers, the shifts would be roughly 0.2 eV higher for each positive charge and lower for each negative one, which can be 100% of them, and that isn't added. The few drawn atoms leave the zero of the shifts with a hole unsure by about 0.04 eV, or 8% of a shift of 0.5 eV. In five defects' cells, a cutoff of 600 eV or four k-points moved r²SCAN's shifts by at most 0.01 eV, or 2% of their mean size. Between gases, such shifts were within about 5% of those of PySCF with all electrons, though each metal had only two or three gases. No larger cell was tried, and no second code has repeated a film.", "lab_check": "Against hydroxyls' measured O 1s shifts in eight crystalline hydroxides and oxyhydroxides, r²SCAN's were 14% (0.16 eV) off on average, mostly too small, which passes our bar of 25%. LAK's and HSE06's were 12% off. In amorphous InGaZnO₄, ZnGa₂O₄ and ZnAl₂O₄, seven separations of O 1s from a metal's line, less the same in that metal's own oxide, were 92% (0.23 eV) off in r²SCAN, which misses that bar, though the sources themselves scatter by 0.1 to 0.3 eV. The shifts of metal–metal bonds in GaSe and InSe had the right sign and were 33% too small, but are too few for a test. No shift at a vacancy or a hydride was checked.", "series": "XPS shifts: added H atoms in amorphous In–Zn oxide (In:Zn = 1:1)", "cell": {"name": "cell 5, site 127", "atoms_with_no_defect": "In36 Zn36 O90", "side_Å": 12.79, "film's_density_g/cm³": 6.32}, "charge": "+1", "hydrogen_is": "a hydroxyl", "atoms_within_4_Å_of_the_defect_or_described_below,_by_their_numbers_in_this_cell,_xyz_in_Å": "H 162: 0.00 0.00 0.00; O 127: 0.78 0.44 -0.45; O 133: -1.27 -0.74 0.88; Zn 51: 0.34 1.90 -1.58; Zn 55: 1.60 -0.99 -1.64; O 110: 0.65 -2.48 -0.71; O 98: 1.70 -0.85 1.93; In 12: 2.06 1.12 1.41; In 3: -0.20 -1.05 2.75; In 30: -1.38 -2.68 0.03; In 7: -3.06 0.47 0.70; O 152: 0.94 2.80 1.69; In 32: 2.10 -2.56 0.88; O 81: -1.41 2.81 -1.70; O 150: 3.26 -1.37 -0.59; O 74: -0.36 0.87 3.66; O 161: -2.49 2.61 1.18; O 126: -3.56 0.49 -1.32; O 145: -2.84 -2.26 -1.45; O 153: 0.46 1.79 -3.53; O 156: 0.40 -3.46 1.92", "atoms": [{"line": "O 1s of atom 127", "is": "a hydroxyl's O", "neighbours_(and_how_many_O_each_metal_has)": "Zn at 1.90 Å (4 O), Zn at 2.03 Å (4 O), In at 2.35 Å (5 O); H at 1.002 Å", "from_the_defect_Å": 1.0, "in_the_perfect_film": "Zn at 1.84 Å (4 O), Zn at 1.90 Å (4 O), In at 2.09 Å (5 O)", "moved_from_there_Å": 0.34, "initial-state_shift_in_r²SCAN_eV": 1.03, "of_which_the_change_from_the_perfect_film_eV": 1.67, "shift_with_the_hole_eV": {"r²SCAN": 1.81, "LAK": 1.92, "HSE06": 1.84}}, {"line": "Zn 2p of atom 55", "is": "the most changed metal within 4 Å", "neighbours": "O at 1.89, 2.00, 2.00 and 2.03 Å; nearest metal In at 3.01 Å", "from_the_defect_Å": 2.49, "in_the_perfect_film": "O at 1.90, 1.91, 2.03 and 2.06 Å; nearest metal Zn at 3.01 Å", "moved_from_there_Å": 0.07, "initial-state_shift_in_r²SCAN_eV": 0.11, "of_which_the_change_from_the_perfect_film_eV": 0.4, "shift_with_the_hole_eV": {"r²SCAN": 0.13, "LAK": 0.14, "HSE06": 0.15}}], "other_atoms_within_4_Å": {"columns": "the atom (and its neighbours), its distance from the defect in Å, its initial-state shift in r²SCAN, and the change in that from the perfect film, in eV", "rows": ["O 133 (In3) 1.71 0.16 0.40", "Zn 51 (4 O) 2.49 0.07 0.31", "O 110 (In2Zn2) 2.66 0.14 0.07", "O 98 (In3, was In3Zn) 2.71 -0.16 -0.22", "In 12 (5 O) 2.74 -0.10 0.05", "In 3 (6 O) 2.95 0.15 -0.05", "In 30 (5 O) 3.02 0.01 0.10", "In 7 (6 O) 3.17 0.13 0.00", "O 152 (InZn2) 3.41 -0.26 0.09", "In 32 (5 O) 3.43 0.04 0.01", "O 81 (In3Zn) 3.57 0.45 0.11", "O 150 (InZn3) 3.59 0.04 0.06", "O 74 (In3Zn) 3.78 -0.27 0.00", "O 161 (In4) 3.80 0.48 -0.03", "O 126 (In4) 3.83 0.14 0.01", "O 145 (In3) 3.90 0.17 -0.03", "O 153 (InZn3) 3.98 -0.26 0.10", "O 156 (In3Zn) 3.98 0.28 -0.12"]}, "initial-state_shifts_in_r²SCAN_of_the_cell's_89_O_other_than_a_hydroxyl's": {"mean_change_from_the_perfect_film_of_the_12_within_4_Å_eV": 0.04, "greatest_eV": {"here": 0.57, "at_the_same_sites_in_the_perfect_film": 0.54}, "number_over_+0.8_eV": {"here": 0, "at_the_same_sites_in_the_perfect_film": 0}}, "rough_addition_to_the_shifts_beside_the_defect_if_it_were_alone,_with_no_background_or_free_carriers,_as_a_point_charge_in_the_film's_calculated_static_permittivity_eV": 0.18, "mean_seconds_for_one_hole_on_16_vCPUs,_with_the_last_two_starting_from_r²SCAN's_orbitals": {"the start in PBEsol": 188, "r²SCAN": 400, "LAK": 420, "HSE06": 2044}, "run_times": ["r²SCAN ground state, with core levels and field gradients, in VASP, 2 runs (162 to 163 atoms): 924 to 1,143 s each on 16 vCPUs (AMD EPYC).", "single points with a core hole in r²SCAN, then LAK, then HSE06, in VASP, 2 runs (163 atoms): 2,629 to 3,479 s each on 16 vCPUs (AMD EPYC).", "LAK ground state, with core levels and field gradients, in VASP (163 atoms): 970 s on 16 vCPUs (AMD EPYC).", "HSE06 ground state, with core levels and field gradients, in VASP (163 atoms): 1,820 s on 16 vCPUs (Intel Xeon)."]}